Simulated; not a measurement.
{"formula": "C16H18FNO2", "space_group": "C2", "property": "band gap", "method": {"name": "HSE06, without phonons or spin–orbit coupling, but for the values that name the coupling", "program": "dft", "known_error": "In our tests on crystals of molecules or rare-gas atoms, HSE06's gap was 2 to 4.6 eV narrower than our G₀W₀'s and 3.8 narrower than one measured band gap, though 0.3 above one edge of absorption."}, "notes": ["Coordinates of k are in the reciprocal axes of the conventional cell."], "caution": "The crystal's structure or ground state is in some doubt; see the notes after the results.", "structure": {"cell": {"a": 20.568, "b": 6.204, "c": 11.17, "beta": 93.62}, "sites": [["C", "4c", 0.0066, 0.0552, 0.2717], ["C", "4c", 0.0048, 0.9047, 0.8195], ["C", "4c", 0.0213, 0.6984, 0.1932], ["C", "4c", 0.045, 1, 0.3741], ["C", "4c", 0.0594, 0.6437, 0.296], ["C", "4c", 0.0722, 0.7948, 0.387], ["C", "4c", 0.1024, 0.5391, 0.5617], ["C", "4c", 0.1183, 0.743, 0.4941], ["C", "4c", 0.1239, 0.3947, 0.927], ["C", "4c", 0.1477, 0.5995, 0.9518], ["C", "4c", 0.1575, 0.2446, 0.8636], ["C", "4c", 0.1887, 0.065, 0.1871], ["C", "4c", 0.2082, 0.6538, 0.912], ["C", "4c", 0.1965, 0.2196, 0.2934], ["C", "4c", 0.2184, 0.3009, 0.8259], ["C", "4c", 0.2446, 0.5046, 0.8506], ["H", "4c", 0.0125, 0.5797, 0.1229], ["H", "4c", 0.0139, 0.216, 0.7377], ["H", "4c", 0.0333, 0.9493, 0.9006], ["H", "4c", 0.0547, 0.1179, 0.4446], ["H", "4c", 0.0525, 0.5458, 0.5892], ["H", "4c", 0.0808, 0.4844, 0.303], ["H", "4c", 0.1083, 0.3972, 0.5056], ["H", "4c", 0.1193, 0.8808, 0.5553], ["H", "4c", 0.1202, 0.7104, 0.0039], ["H", "4c", 0.1372, 0.0855, 0.8465], ["H", "4c", 0.1352, 0.5215, 0.642], ["H", "4c", 0.1624, -0.0792, 0.2126], ["H", "4c", 0.1609, 0.1457, 0.1138], ["H", "4c", 0.1883, 0.6013, 0.3872], ["H", "4c", 0.1981, 0.8745, 0.415], ["H", "4c", 0.2284, 0.8124, 0.9313], ["H", "4c", 0.2209, 0.6928, 0.5199], ["H", "4c", 0.2466, 0.1807, 0.7815], ["O", "4c", 0.2087, 0.1362, 0.3963], ["O", "4c", 0.1929, 0.4173, 0.2733], ["N", "4c", 0.1856, 0.7246, 0.4512], ["F", "4c", 0.0658, 0.3369, 0.9686]], "relaxed_in": "r²SCAN+rVV10", "starting_structure": "a measured one from the Crystallography Open Database"}, "values": {"band_gap_eV": 5.06, "gap_type": "indirect", "valence_top_at": "zone-boundary point k = (1, 0, 0)", "conduction_bottom_at": "zone-boundary point k = (0.5, 0.5, 0)", "least_direct_gap_eV": 5.11, "least_direct_gap_at": "zone-boundary point k = (1, 0, 0)", "band_gap_with_spin_orbit_eV": 5.06}, "ground_state": {"method": "r²SCAN+rVV10", "program": "dft", "energy_above_hull_meV_per_atom": 165, "band_gap_eV": 4.14, "magnetic_order": "none"}, "notes_on_the_results": {"notes": ["Spin–orbit coupling doesn't change the gap in r²SCAN on this structure, and so is taken not to change HSE06's.", "The remaining notes are on the crystal's structure and ground state.", "The crystal's relaxation moved far from the starting structure.", "Its volume ends 10% smaller and its cell's c ends 10% shorter than in the measured structure from which it began. The calculation leaves out thermal and zero-point expansion."]}, "run_times": {"this_property": ["HSE06 single point with band energies (76 atoms, 9 k-points, bands at 6 k-points): 2.5 min on 16 vCPUs (Intel Xeon).", "r²SCAN single point, 2 runs (76 atoms): 10 s (15 k-points) and 22 s (60 k-points) on 16 vCPUs (AMD EPYC).", "r²SCAN single point with band energies, 2 runs (76 atoms, 15 k-points): 22 s (bands at 30 k-points) and 28 s (bands at 21 k-points) on 16 vCPUs (AMD EPYC).", "r²SCAN+SOC single point with band energies (76 atoms, 15 k-points, with a search for the band edges over many further k-points): 2.4 min on 16 vCPUs (AMD EPYC).", "Together these used 99 vCPU-minutes.", "Of these, the runs added for a study of the band edges with spin–orbit coupling (methods run: r²SCAN, r²SCAN+SOC) used 59 vCPU-minutes.", "A calculation may also rest on runs that weren't added for it."]}}